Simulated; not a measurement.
{"formula": "LiCeSn2Br8", "space_group": "P2/m", "property": "effective masses", "method": {"name": "r²SCAN+U without spin–orbit coupling or phonons, as the bare bands' conductivity masses, averaged over each edge's carriers at 300 K", "program": "The DFT code and BoltzTraP2 26.3.1"}, "notes": ["A carrier's mass is the harmonic mean over directions.", "The distance to the next band is the least at one k-point, among the states within 0.1 eV of the edge.", "A density-of-states mass is that of one band with both spins which would hold as many carriers.", "Spin–orbit coupling on its heavy atoms can change the masses markedly.", "The moments are held in their order, which a real crystal may have lost at 300 K. Another order, even of nearly the same energy, can halve or double a heavy mass.", "Values are capped at 50 mₑ. A heavier mass is only rough, and the interpolation's noise can make it far too light.", "These masses can depend strongly on the U, and with the same U two codes differed by a quarter in one of our tests. Real carriers in such a crystal may hop as small polarons, which are left out.", "Coordinates of k are in the reciprocal axes of the conventional cell.", "The remaining notes are on the crystal's structure and ground state.", "In our tests on UO₂, CeO₂ and CeF₃, the gap in r²SCAN+U was about 1 to 3 eV too narrow (against the measured gaps in Chen and Kaltsoyannis, J. Phys. Chem. C 126, 11426, 2022; Lukens et al., Chemical Science, 2023; and Itoh et al., Journal of Luminescence, 2009).", "r²SCAN+U can choose the wrong magnetic order, or give one to a crystal that really has none."], "caution": "Some of these results are doubtful; see the notes after them.", "values": {"electron_mass_mₑ": 50, "electron_masses_by_direction_mₑ": {"at 5° from c": 41, "at 5° from the normal to the bc plane": 44, "along b": "over 50"}, "electron_density_of_states_mass_mₑ": 22, "effective_density_of_conduction_states_at_300_K_per_cm3": 2.6e+21, "conduction_bottom_at": "zone-boundary point k = (0, 0.5, 0.5)", "distance_to_the_next_conduction_band_of_its_spin_eV": 0.0, "distance_to_the_conduction_bottom_of_the_other_spin_eV": 0.81, "hole_mass_mₑ": "over 50", "hole_masses_by_direction_mₑ": {"at 11° from [101]": "over 50", "at 15° from [10−1]": "over 50", "along b": "over 50"}, "hole_density_of_states_mass_mₑ": 19, "effective_density_of_valence_states_at_300_K_per_cm3": 2.1e+21, "valence_top_at": "zone-boundary point k = (0, 0.5, 0.5)", "distance_to_the_next_valence_band_of_its_spin_eV": 0.1, "distance_to_the_valence_top_of_the_other_spin_eV": 0.08}, "structure": {"cell": {"a": 6.733, "b": 8.53, "c": 7.152, "beta": 92.26}, "sites": [["Li", "1a", 0, 0, 0], ["Ce", "1b", 0, 0.5, 0], ["Sn", "2l", 0.5, 0.2374, 0.5], ["Br", "2m", 0.2624, 0, 0.6574], ["Br", "2n", 0.2381, 0.5, 0.6699], ["Br", "4o", 0.234, 0.2346, 0.1519]], "relaxed_in": "r²SCAN+U (U = 1 eV on Ce)", "starting_structure": "a calculated one from the Alexandria database"}, "ground_state": {"method": "r²SCAN+U", "program": "dft", "energy_above_hull_meV_per_atom": 46, "magnetic_order": "ferromagnetic", "kind_of_order_is_decided_in_this_method": false}, "notes_on_the_results": {"notes": ["Electrons, whose edge lies at the zone-boundary point k = (0, 0.5, 0.5): 40.8 mₑ at 5° from c, 43.9 at 5° from the normal to the bc plane and 77 along b, with a harmonic mean of 49.8. Their density-of-states mass, that of one band with both spins which would hold as many carriers as all their valleys do, is 22.0 mₑ. At the edge's own wavevector, the next band of its spin lies 0.01 eV higher. Among the states within 0.1 eV of the edge, that vertical distance falls to zero. The other spin's edge lies about 0.81 eV higher.", "Holes, whose edge lies at the zone-boundary point k = (0, 0.5, 0.5): 460 mₑ at 11° from [101], 1200 at 15° from [10−1] and 9700 along b, with a harmonic mean of 960. Their density-of-states mass, that of one band with both spins which would hold as many carriers as all their valleys do, is 19.1 mₑ. At the edge's own wavevector, the next band of its spin lies 0.21 eV lower. Among the states within 0.1 eV of the edge, that vertical distance falls to about 0.10 eV. The other spin's edge lies about 0.08 eV lower.", "HSE06 puts the conduction bottom at zone-boundary point k = (0.5, 0.5, 0), so the electrons' masses may differ from these.", "HSE06 puts the valence top at zone-boundary point k = (0.5, 0.5, 0), so the holes' masses may differ from these.", "The conduction band may be cerium's 4f, which r²SCAN misplaces.", "A check of the slopes at some points suggests that the interpolation makes the electrons about 9% too heavy.", "The remaining notes are on the crystal's structure and ground state.", "The magnetic order is undecided, since the lowest states are too close to rank with confidence."], "on_the_method": {"known_error": "We have no test on magnets or on bands as narrow as its electrons' and holes', whose masses depend strongly on the functional and the U, and whose real carriers often hop as small polarons."}}, "run_times": {"this_property": ["r²SCAN+U single point with band energies, 6 runs (12 atoms, 96 k-points, spin-polarised): from 43 s (bands at 1 k-point) to 2.0 min (bands at 320 k-points) on 16 vCPUs (Intel Xeon), summing to 7.2 min.", "BoltzTraP2, band interpolation and Boltzmann transport (12 atoms, 8 bands, 304 irreducible k-points): 5 s on 4 vCPUs (AMD EPYC).", "Together these used 1.9 vCPU-hours."]}}